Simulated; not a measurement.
{"formula": "BaPbNiF6", "space_group": "P3", "property": "effective masses", "method": {"name": "r²SCAN+U without spin–orbit coupling or phonons, as the bare bands' conductivity masses, averaged over each edge's carriers at 300 K", "program": "The DFT code and BoltzTraP2 26.3.1"}, "notes": ["A carrier's mass is the harmonic mean over directions.", "The distance to the next band is the least at one k-point, among the states within 0.1 eV of the edge.", "A density-of-states mass is that of one band with both spins which would hold as many carriers.", "Spin–orbit coupling on its heavy atoms can change the masses markedly.", "The moments are held in their order, which a real crystal may have lost at 300 K. Another order, even of nearly the same energy, can halve or double a heavy mass.", "These masses can depend strongly on the U, and with the same U two codes differed by a quarter in one of our tests. Real carriers in such a crystal may hop as small polarons, which are left out.", "Coordinates of k are in the reciprocal axes of the conventional cell.", "The remaining notes are on the crystal's structure and ground state.", "In our tests on five chlorides and bromides, the gap in r²SCAN with a U was up to 1.5 eV too narrow. We have tested no fluoride, whose gap may be several eV too narrow.", "With spin–orbit coupling a gap in r²SCAN+U is usually too narrow, so it needn't be nearer the real one than the gap without.", "r²SCAN+U can choose the wrong magnetic order, or give one to a crystal that really has none."], "caution": "Some of these results are doubtful; see the notes after them.", "values": {"electron_mass_mₑ": 5.7, "electron_masses_by_direction_mₑ": {"in the ab plane": 7.5, "along c": 3.9}, "electron_density_of_states_mass_mₑ": 6.0, "effective_density_of_conduction_states_at_300_K_per_cm3": 3.7e+20, "conduction_bottom_at": "L", "distance_to_the_next_conduction_band_of_its_spin_eV": 0.1, "distance_to_the_conduction_bottom_of_the_other_spin_eV": 0.3, "hole_mass_mₑ": 9.3, "hole_masses_by_direction_mₑ": {"in the ab plane": 9.4, "along c": 9.1}, "hole_density_of_states_mass_mₑ": 8.2, "effective_density_of_valence_states_at_300_K_per_cm3": 5.9e+20, "valence_top_at": "near k = (0.66, −0.34, 0.37)", "distance_to_the_next_valence_band_of_its_spin_eV": 0.13, "distance_to_the_valence_top_of_the_other_spin_eV": 0.15}, "structure": {"cell": {"a": 5.78, "c": 4.468}, "sites": [["Ba", "1a", 0, 0, 0], ["Pb", "1b", "1/3", "2/3", 0.4827], ["Ni", "1c", "2/3", "1/3", 0.3002], ["F", "3d", 0.0122, 0.4677, 0.071], ["F", "3d", 0.3239, 0.2163, 0.521]], "relaxed_in": "r²SCAN+U (U = 2.4 eV on Ni)", "starting_structure": "a calculated one from the Alexandria database"}, "ground_state": {"method": "r²SCAN+U", "program": "dft", "energy_above_hull_meV_per_atom": 14, "magnetic_order": "ferromagnetic", "kind_of_order_is_decided_in_this_method": false}, "notes_on_the_results": {"notes": ["HSE06 puts the conduction bottom at M, so the electrons' masses may differ from these.", "The remaining notes are on the crystal's structure and ground state.", "The crystal's relaxation began in space group P1 with 9 atoms in the primitive cell, and ended within 0.03 Å of the higher symmetry of space group P3.", "The magnetic order is undecided, since the lowest states are too close to rank with confidence.", "The gap depends on the order: in r²SCAN+U and on the same k-points, another state, with opposed spins and no net moment, has a gap that is 0.14 eV wider."], "on_the_method": {"known_error": "We have no test on magnets or on bands as narrow as its electrons' and holes', whose masses depend strongly on the functional and the U, and whose real carriers often hop as small polarons."}}, "run_times": {"this_property": ["r²SCAN+U single point with band energies, 5 runs (9 atoms, 350 k-points, spin-polarised): from 35 s (bands at 1 k-point) to 2.5 min (bands at 320 k-points) on 16 vCPUs (Intel Xeon), summing to 6.3 min.", "BoltzTraP2, band interpolation and Boltzmann transport (9 atoms, 9 bands, 472 irreducible k-points): 12 s on 4 vCPUs (AMD EPYC).", "Together these used 1.7 vCPU-hours."]}}